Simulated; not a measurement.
{"step": "CH4* → CH3* + H*", "face": "Cu(111)", "about": "Part of a network of reactions for the thermal atomic layer deposition of Cu on itself. The slab was cut from the crystal at rev-vdW-DF2's lattice (a = 3.608 Å), and is 6.2 Å thick, with its lowest 50% of atoms held. In rev-vdW-DF2's tests of this slab with Cl, CO and an adatom, a finer k-mesh than the energies' moved an energy of adsorption by up to 0.02 eV (1.4%), a wider cell (where the site was the same) by 0.03 eV (2.2%), and more held layers by 0.04 eV (3.0%), where the percentages are of those energies' mean size.", "method": "Plane-wave PAW DFT in our DFT code. rev-vdW-DF2 made the structures and vibrations, from starts that learned potentials proposed, and r²SCAN+rVV10, optB88-vdW and RPBE are single points on those structures. optB88-vdW is close kin to rev-vdW-DF2, so their agreement shows little, and RPBE has no dispersion, so it binds large fragments too weakly. A star marks what is adsorbed. Each fragment is alone in its cell on a clean face, where a film that grows is crowded and rough. Energies are electronic, with no zero-point energy unless they say so. The slab is Cu64, with its lowest 32 atoms held, in a cell of 0.90 nm² by 22.5 Å, with a dipole correction. Its k-mesh is 2×2 shifted for structures and 4×4 shifted for energies, which are extrapolated from a Gaussian smearing of 0.2 eV. Each energy had a search for lower electronic states. rev-vdW-DF2's also tested for a magnet, and the other methods have spin only where it found one. Wavenumbers are with the slab held still, so by the reduced mass the stretch of a bond to one of its atoms is too low, by up to about half where that atom is much the lighter. Reactants and products are each at their lowest found, and apart, from runs that aren't among those timed here. Free molecules and solids were relaxed in rev-vdW-DF2 too, in cells and meshes of their own, and each method has one cutoff for them and the slab. Atoms count as bonded within 1.22 times the sum of their covalent radii plus 0.1 Å, and hollows of different stacking aren't told apart.", "search": "The learned potential PET-MAD began 18 scans and 40 guesses with the bonds half made, and refined the lowest, which it also tried at 24 other places. Another learned potential climbed from 32 copies of the lowest tops. DFT tried 3 of the lowest paths, and a lower one may exist. Moves between sites and conformers are taken to be faster than the step. One calculator jumped between all these structures, which is the likely cause of any warning on its trajectory's energy.", "known_errors": ["Against 15 barriers of small molecules on Ru, Rh, Ir and NiAl, derived from measurements (three are those of functionals that match molecular beams, one of them RPBE), the mean absolute error was 0.41 eV (46% of the mean size) in rev-vdW-DF2, 0.50 (55%) in r²SCAN+rVV10, 0.35 (39%) in optB88-vdW and 0.16 (18%) in RPBE. On average rev-vdW-DF2 put the 7 from the gas 0.56 eV (77%) too low, the 5 splittings on the surface 0.29 eV (31%) too low and the 3 recombinations 0.28 eV (22%) too high. In rev-vdW-DF2, 29 differences between them of over 0.2 eV (0.87 on average) were 58% off, and 86% had the right sign. So rev-vdW-DF2 missed our pass mark (0.2 eV and 25%, with differences under 50% off and 85% right in sign). RPBE met it. Trends between faces are barely tested. No measured case had a halogen, a precursor or a large ligand, or was on Mo or a silicide.", "A random 162 steps were searched again on PET-MAD alone, about three times as hard and from another seed. In rev-vdW-DF2 its top was over 0.1 eV lower (about 14% of a typical barrier) in 24, and that much higher in 11. Only 10 of the lower ones were converged saddles that lead to the products, and those were at most 0.5 eV lower.", "As a test of the program alone, VASP made r²SCAN+rVV10 single points on the same structures for 1099 steps of smaller fragments without spin. Its barriers differed from our DFT code's by a mean 0.004 eV (0.6% of their mean size), and by at most 0.03."], "outcome": "The top is a saddle that was converged on DFT's forces, with a negative curvature along its mode. DFT relaxations from its two sides gave the structures before and after it. Those could stop at 0.05 eV/Å, so either may be a shelf and no true minimum.", "top_above_the_reactants_eV": {"rev-vdW-DF2": 1.53, "r²SCAN+rVV10": 1.46, "optB88-vdW": 1.61, "RPBE": 1.83, "range": "0.37 eV, 23% of their mean size (0.15 eV without RPBE)"}, "top_above_the_free_molecule_eV": {"rev-vdW-DF2": 1.41, "r²SCAN+rVV10": 1.3, "optB88-vdW": 1.45, "RPBE": 1.91, "range": "0.61 eV, 40% of their mean size (0.15 eV without RPBE)", "signs": "agree"}, "reaction_energy_eV": {"rev-vdW-DF2": 0.74, "r²SCAN+rVV10": 0.45, "optB88-vdW": 0.86, "RPBE": 1.15, "range": "0.70 eV, 88% of their mean size (0.41 eV without RPBE)", "signs": "agree"}, "rates": {"about": "By transition-state theory, at kT/h over the highest in free energy of the top and the two sides, with no tunnelling, diffusion or count of equivalent paths. Where two fragments meet, a constant is per site, and is to be multiplied by both coverages. The adsorbate's atoms vibrate harmonically on a rigid slab, with imaginary modes and those under 50 cm⁻¹ raised to that, which understates the entropy of what is loosely bound.", "°C": [200, 300, 400], "forward": {"rev-vdW-DF2_zero_point_change_to_the_top_eV": -0.15, "rev-vdW-DF2_prefactor_over_the_top_at_300_°C_per_s": "6.4e+10", "log10_rate_constant_per_s": {"rev-vdW-DF2": [-3.9, -1.3, 0.5], "r²SCAN+rVV10": [-3.1, -0.7, 1.0], "optB88-vdW": [-4.7, -2.0, -0.1], "RPBE": [-7.0, -3.9, -1.7], "range": [3.9, 3.2, 2.7], "range_without_RPBE": [1.6, 1.3, 1.1]}}, "backward": {"rev-vdW-DF2_zero_point_change_to_the_top_eV": -0.02, "rev-vdW-DF2_prefactor_over_the_top_at_300_°C_per_s": "5.6e+13", "log10_rate_constant_per_s": {"rev-vdW-DF2": [5.5, 7.0, 8.0], "r²SCAN+rVV10": [3.1, 5.1, 6.4], "optB88-vdW": [5.8, 7.3, 8.3], "RPBE": [6.7, 8.0, 8.9], "range": [3.6, 2.9, 2.5], "range_without_RPBE": [2.7, 2.2, 1.9]}}, "from_the_gas": {"about": "Of an ideal gas that is trapped at every collision, and then either leaves or takes this step, on 15 sites a nm².", "collisions_per_site_and_s_at_10_Pa": [20000.0, 18000.0, 17000.0], "log10_chance_per_collision": {"rev-vdW-DF2": [-15.4, -12.9, -11.1], "r²SCAN+rVV10": [-14.2, -11.8, -10.2], "optB88-vdW": [-15.8, -13.2, -11.4], "RPBE": [-20.7, -17.3, -14.8], "range": [6.5, 5.5, 4.6], "range_without_RPBE": [1.6, 1.4, 1.2]}}}, "in_rev-vdW-DF2": {"apart": {"CH4*": "no bond to the slab", "CH3*": "C to 3 Cu", "H*": "H to 3 Cu"}, "along_the_path": {"before": {"eV_against_the_top_on_the_structures_mesh": -1.45, "parting_C1–H4_Å": 1.1, "bonded": "no bond to the slab"}, "top": {"eV_against_the_top_on_the_structures_mesh": 0.0, "parting_C1–H4_Å": 1.74, "bonded": "C to 1 Cu; H to 1 Cu"}, "after": {"eV_against_the_top_on_the_structures_mesh": -0.67, "parting_C1–H4_Å": 2.95, "bonded": "C to 3 Cu; H to 3 Cu"}}, "at_the_top": {"bonds_to_the_slab_Å": {"C1–Cu(s)": [2.13], "H4–Cu(s)": [1.63]}, "own_bonds_Å": {"C1–H2": 1.09, "C1–H3": 1.09, "C1–H5": 1.1}, "bader_charge_e": -0.2, "bader_charges_e": {"C1": -0.2, "H2": 0.03, "H3": 0.03, "H4": -0.1, "H5": 0.04}, "work_function_eV": {"clean": 5.02, "with_it": 4.68}, "d_band_centre_of_the_bonded_atoms_when_clean_eV": -2.44, "largest_move_of_a_slab_atom_Å": 0.2, "wavenumbers_cm-1": "883i 51 88 146 330 483 717 778 1092 1325 1381 1393 2963 3064 3085", "structure_Å": "C1 0.00 0.00 2.32; H2 0.07 -1.01 2.75; H3 -0.85 0.55 2.74; H4 -1.02 -0.60 1.05; H5 0.94 0.55 2.46; Cu(s) 0.17 0.10 0.20"}}, "notes": ["No barrier was sought between the gas and its adsorbed state."], "run_times": ["a search for a fragment's poses with the learned potential PET-MAD (69 atoms): 67 s on 16 vCPUs (AMD EPYC).", "a search for a step's saddles with the learned potential PET-MAD (69 atoms): 752 s on 16 vCPUs (AMD EPYC).", "rev-vdW-DF2 search for a saddle and its ends in our DFT code, with the learned potential PET-MAD choosing the steps (69 atoms): 2,203 s on 16 vCPUs (Intel Xeon).", "rev-vdW-DF2 relaxation of a slab in our DFT code (64 atoms): 33 s on 16 vCPUs (AMD EPYC).", "rev-vdW-DF2 single point on a slab in our DFT code, with a search for lower electronic states, 3 runs (64 to 69 atoms): 61 to 417 s each on 16 vCPUs (AMD EPYC, Intel Xeon).", "r²SCAN+rVV10 single point on a slab in our DFT code, with a search for lower electronic states, 2 runs (64 to 69 atoms): 156 to 264 s each on 16 vCPUs (AMD EPYC, Intel Xeon).", "optB88-vdW single point on a slab in our DFT code, with a search for lower electronic states, 2 runs (64 to 69 atoms): 51 to 69 s each on 16 vCPUs (AMD EPYC).", "RPBE single point on a slab in our DFT code, with a search for lower electronic states, 2 runs (64 to 69 atoms): 42 to 136 s each on 16 vCPUs (AMD EPYC, Intel Xeon).", "searches for saddles and their ends with a learned potential, and not DFT (69 atoms): 10 s on one shared H100.", "rev-vdW-DF2 force constants of an adsorbate by finite differences in our DFT code (69 atoms): 305 s on 16 vCPUs (AMD EPYC)."]}